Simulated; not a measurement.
{"formula": "Y2CdSe4", "space_group": "Fd-3m", "property": "effective masses", "method": {"name": "r²SCAN+rVV10 without spin–orbit coupling or phonons, as the bare bands' conductivity masses, averaged over each edge's carriers at 300 K", "program": "The DFT code and BoltzTraP2 26.3.1", "known_error": "In our tests against HSE06 with spin–orbit coupling, r²SCAN's mean masses were 8% off for the electrons of 12 semiconductors and 13% off for the holes of nine, which were mostly too light."}, "notes": ["The distance to the next band is the least at one k-point, among the states within 0.1 eV of the edge.", "Spin–orbit coupling splits a degenerate valence top, and in our tests on nine cubic crystals made the holes' density-of-states mass 1.8 times lighter."], "caution": "The crystal's structure or ground state is in some doubt; see the notes after the results.", "structure": {"origin_choice": 2, "cell": {"a": 11.681}, "sites": [["Y", "16c", 0, 0, 0], ["Cd", "8b", 0.375, 0.375, 0.375], ["Se", "32e", 0.2439, 0.2439, 0.2439]], "relaxed_in": "r²SCAN+rVV10", "starting_structure": "a calculated one from the Materials Project"}, "values": {"electron_mass_mₑ": 0.22, "electron_density_of_states_mass_mₑ": 0.21, "effective_density_of_conduction_states_at_300_K_per_cm3": 2.5e+18, "conduction_bottom_at": "Γ", "distance_to_the_next_conduction_band_eV": 1.18, "hole_mass_mₑ": 0.86, "hole_density_of_states_mass_mₑ": 2.1, "effective_density_of_valence_states_at_300_K_per_cm3": 7.8e+19, "valence_top_at": "Γ", "distance_to_the_next_valence_band_eV": 0.0}, "ground_state": {"method": "r²SCAN+rVV10", "program": "dft", "energy_above_hull_meV_per_atom": 3, "magnetic_order": "none"}, "notes_on_the_results": {"notes": ["Three bands meet at the valence top.", "The remaining notes are on the crystal's structure and ground state.", "At its size, the gap in r²SCAN+rVV10 is typically 20 to 40% too narrow, by our tests, and can be under half the real one."]}, "run_times": {"this_property": ["r²SCAN+rVV10 single point with band energies (14 atoms, 3×3×3 k-mesh, bands at 10 k-points): 13 s on 4 vCPUs (AMD EPYC).", "r²SCAN+rVV10 single point with band energies, 5 runs (14 atoms, 3×3×3 k-mesh): from 10 s (bands at 53 k-points) to 24 s (bands at 320 k-points) on 16 vCPUs (AMD EPYC), summing to 81 s.", "BoltzTraP2, band interpolation and Boltzmann transport (14 atoms, 4 bands, 178 irreducible k-points): 4 s on 4 vCPUs (Intel Xeon).", "Together these used 23 vCPU-minutes."]}}